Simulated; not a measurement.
{"formula": "PtS2", "space_group": "P-3m1", "property": "point defect", "of": {"defect": "interstitial S"}, "method": {"name": "r²SCAN+rVV10 supercell at one k-point, searched from several starting structures in PBEsol, corrected for its size, and set against HSE06's band edges", "program": "VASP 6.6.1, with our DFT code for the band edges and the permittivity, and pydefect 0.10.1 for the correction", "known_error": "This sort of defect wasn't checked systematically, but donors' levels deeper than 0.1 eV were 0.4 eV from measured ones on average, and anion vacancies' 0.6 eV; formation energies were 0.5 eV off for Schottky and Frenkel pairs, nearly all in halides, and a like calculation of neutral oxygen vacancies was 0.8 eV off."}, "notes": ["Charges from 0 to −2 were calculated, in a supercell of 54 atoms whose images lie 10.7 Å apart. There, at one mean-value k-point, away from Γ, VASP relaxed ten defect structures with PBEsol, and then, with r²SCAN+rVV10, the best at each charge that the defect held. A relaxation stops, often at its first step in the second functional, once it is predicted to gain under 4 meV more in the first or 8 meV in the second, and that gain is counted. One that runs out of steps may have up to 50 meV left. The size correction (after Kumagai and Oba) uses a static permittivity of 9.9 to 19.4 by axis.", "Only the nearest neighbours are listed, so longer bonds may be left out."], "caution": "The crystal's structure or ground state is in some doubt; see the notes after the results.", "structure": {"cell": {"a": 3.552, "c": 5.127}, "sites": [["Pt", "1a", 0, 0, 0], ["S", "2d", "1/3", "2/3", 0.2391]], "relaxed_in": "r²SCAN+rVV10", "starting_structure": "a measured one from the Crystallography Open Database"}, "values": {"host_band_gap_eV": 1.22, "stable_charges": [0], "further_charges_may_be_stable": true, "transition_levels": [], "formation_energy_with_fermi_level_at_valence_band_top_eV": {"0": 1.97}, "formation_energy_with_fermi_level_in_mid_gap_eV": 1.97, "growth_for_these_energies": {"favours_the_defect": "most", "chemical_potentials_from_elements_at_0_K_eV": {"S": 0.0}, "in_equilibrium_with": ["elemental S"]}, "opposite_growth": {"chemical_potentials_from_elements_at_0_K_eV": {"S": -0.3}, "in_equilibrium_with": ["solid PtS from the Materials Project"], "adds_to_formation_energy_eV": 0.3}}, "ground_state": {"method": "r²SCAN+rVV10", "program": "our DFT code", "energy_above_hull_meV_per_atom": 0, "magnetic_order": "none"}, "notes_on_the_results": {"notes": ["Aligned by the mean electrostatic potential, HSE06's valence-band top lies 0.21 eV below r²SCAN+rVV10's, and its conduction-band bottom 0.23 eV above r²SCAN+rVV10's, whose gap is 0.77 eV with the supercell's settings. These values leave out spin–orbit coupling, which widens the ground state's gap by 0.05 eV. Unless it is said below, a deep level stays put while those edges move, so its depth changes by that edge's shift.", "The defect is neutral at every Fermi level, with no level in the gap.", "At a charge of 0, it has 1 S at 1.94 Å and 1 Pt at 2.24 Å.", "No run was made at a positive charge, since the search stops where PBEsol shows no level of the defect's own for more holes, so such a state isn't ruled out.", "The remaining notes are on the crystal's structure and ground state.", "At its size, the gap in r²SCAN+rVV10 is typically 20 to 40% too narrow, by our tests, and can be under half the real one."]}, "run_times": {"this_property": ["Our DFT code, r²SCAN single point, 2 runs (3 atoms): 2 s (240 k-points) and 7 s (864 k-points) on 4 vCPUs (Intel Xeon).", "Our DFT code, r²SCAN single point with band energies, 4 runs (3 atoms): from 2 s (384 k-points, bands at 4 k-points) to 11 s (450 k-points, bands at 232 k-points) on 4 vCPUs, summing to 23 s.", "Our DFT code, HSE06 single point with band energies (3 atoms, 288 k-points, bands at 3 k-points): 16 s on 16 vCPUs (AMD EPYC).", "Our DFT code, HSE06 single point (3 atoms, 288 k-points): 7 s on 16 vCPUs (AMD EPYC).", "Our DFT code, r²SCAN DFPT Γ-point phonons, permittivity and Born charges with their ground state (3 atoms, 450 k-points, 576-point k-mesh for the field's response in a reduced basis): 79 s on 4 vCPUs (AMD EPYC).", "pydefect, finite-size charge corrections, 4 runs: 2 to 3 s each on 4 vCPUs (Intel Xeon), summing to 9 s.", "Its runs, timed or not, include those on the perfect crystal, and any on an element, but not those behind its hull of competing phases."]}}